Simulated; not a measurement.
{"formula": "Rb2PtCl6", "space_group": "Fm-3m", "property": "point defect", "of": {"defect": "Nd on Pt's site"}, "method": {"name": "r²SCAN+rVV10 supercell at one k-point, searched from several starting structures in PBEsol, corrected for its size, and set against HSE06's band edges, with the 4f electrons of Nd held in the core, as many as Nd³⁺ has", "program": "VASP 6.6.1, with our DFT code for the band edges and the permittivity, and pydefect 0.10.1 for the correction", "known_error": "This sort of defect wasn't checked systematically, but donors' levels deeper than 0.1 eV were 0.4 eV from measured ones on average, and anion vacancies' 0.6 eV; any level at which the 4f shell of Nd gains or loses an electron is missing, and so is any charge that needs one, and localised holes were up to 0.8 eV too deep; formation energies were 0.5 eV off for Schottky and Frenkel pairs, nearly all in halides, and a like calculation of neutral oxygen vacancies was 0.8 eV off."}, "notes": ["Charges from +1 to −1 were calculated, in a supercell of 54 atoms whose images lie 12.0 Å apart. There, at one mean-value k-point, away from Γ, VASP relaxed ten defect structures with PBEsol, and then, with r²SCAN+rVV10, the best at each charge that the defect held. A relaxation stops, often at its first step in the second functional, once it is predicted to gain under 4 meV more in the first or 8 meV in the second, and that gain is counted. One that runs out of steps may have up to 50 meV left. The size correction (after Kumagai and Oba) uses a static permittivity of 5.4.", "The competing phases have Nd only as trivalent, so a real phase with another valence could raise the defect's least cost.", "The 4f electrons of Nd are held in the core, so any band edge, level or trapping that they would bring is left out.", "Cl₂ is taken as no richer than at 1000 K and 1 bar, and all else is at 0 K.", "This Nd has no valence electron left to give once the defect's charge is −1, so at +1 the further holes are on the host's atoms. Only the nearest neighbours are listed, so longer bonds may be left out. In such a compound of Pt, HSE06's gap may be too wide as well as too narrow, and the levels' depths err with it. The edges' error also passes into the formation energies of charged states, and of those with a shallow or localised carrier.", "The remaining notes are on the crystal's structure and ground state.", "In our tests on compounds of Rh, Ir, Pd, Pt or Au with oxygen or a halogen, the gap in r²SCAN+rVV10 was typically 30 to 50% narrower than HSE06's, which may itself be too wide.", "With spin–orbit coupling a gap in r²SCAN+rVV10 is usually too narrow, so it needn't be nearer the real one than the gap without."], "caution": "Some of these results are doubtful; see the notes after them.", "structure": {"cell": {"a": 9.824}, "sites": [["Rb", "8c", 0.25, 0.25, 0.25], ["Pt", "4a", 0, 0, 0], ["Cl", "24e", 0.2374, 0, 0]], "relaxed_in": "r²SCAN+rVV10", "starting_structure": "a measured one from the Crystallography Open Database"}, "values": {"host_band_gap_eV": 3.15, "stable_charges": [1, 0, -1], "transition_levels": [{"charges": "+1/0", "above_valence_band_eV": null, "below_conduction_band_eV": null}, {"charges": "0/-1", "above_valence_band_eV": 1.1, "below_conduction_band_eV": 2.05, "kind": "hole localised at the defect"}], "formation_energy_with_fermi_level_at_valence_band_top_eV": {"+1": 2.48, "0": 2.51, "-1": 3.61}, "formation_energy_with_fermi_level_in_mid_gap_eV": 2.03, "growth_for_these_energies": {"favours_the_defect": "most", "chemical_potentials_from_elements_at_0_K_eV": {"Nd": -7.85, "Pt": 0.0}, "in_equilibrium_with": ["Cl₂ gas at 1000 K and 1 bar", "solid Rb₂NdCl₅ from the Materials Project"]}, "unpaired_electrons_outside_4f_shells": {"+1": 0, "0": 1, "-1": 0}, "capture_of_a_carrier": {"charge_before": 0, "captures": "electron", "zero_phonon_line_eV": 2.05, "relaxation_energy_eV": 1.18, "mean_phonon_energy_meV": 21, "huang_rhys_factor": 56.8, "classical_barrier_to_nonradiative_capture_eV": 0.16, "emission_peak_if_radiative_eV": 0.88, "emission_width_at_300_K_eV": 0.6}}, "ground_state": {"method": "r²SCAN+rVV10", "program": "our DFT code", "energy_above_hull_meV_per_atom": 0, "magnetic_order": "none"}, "notes_on_the_results": {"notes": ["Aligned by the mean electrostatic potential, HSE06's valence-band top lies 0.74 eV below r²SCAN+rVV10's, and its conduction-band bottom 0.41 eV above r²SCAN+rVV10's, whose gap is 2.01 eV with the supercell's settings. These values leave out spin–orbit coupling, which narrows the ground state's gap by 0.14 eV. Unless it is said below, a deep level stays put while those edges move, so its depth changes by that edge's shift.", "The level (+1/0) isn't settled, since if the localised hole comes out too deep, it comes out too near the valence band. The crossing (+1/−1) doesn't depend on that, and lies 0.56 eV above the valence-band top. At the level (0/−1) the hole is localised on a pair of Cl that were 3.80 Å apart. Its energy is taken from the orbital that it empties, in the distorted cell with that orbital filled, since r²SCAN would spread it out, and moves with the valence-band top from r²SCAN to HSE06.", "At a charge of −1, it has 6 Cl at 2.70 Å, where Pt had 6 Cl at 2.33 Å. At a charge of +1, it has 6 Cl at 2.57 to 3.01 Å, where Pt had 6 Cl at 2.33 Å, and one Cl atom has moved 2.4 Å off its site, and two Cl have formed a bond of 2.12 Å. At a charge of 0 the defect has the localised hole. It is shared by two Cl, which close from 3.80 to 2.89 Å and hold 46% of its orbital each.", "At a charge of 0 the defect can capture an electron from the conduction-band bottom, which frees 2.05 eV. The atoms then move, by 6.9 amu^½ Å in mass-weighted distance, and give 1.18 eV to phonons, so the emission peaks at 0.88 eV. Of that relaxation, 0.19 eV is the correction for the cell's size, mostly for the ions' polarisation beyond it. The motion and its forces are only those within the cell. By the forces that set off that motion, the phonons' mean energy is 21 meV, and so the Huang–Rhys factor is 57. That makes the band 0.37 eV wide at half its height in the cold, and 0.60 eV at 300 K. The two states' parabolas cross 0.16 eV up, which is the classical barrier to capture without light. Any error in HSE06's gap passes into these energies. Stiff modes rule the phonons' mean energy, so the Huang–Rhys factor is a lower bound. This isn't the light of a transition within Nd's own d or f shells, which wasn't calculated. The electron is taken from its band's edge, though by this method it first traps itself in this crystal, by 0.26 eV, which would lower the zero-phonon line by as much. In our tests in GaN, this method's emission peaks were 0.15 to 0.9 eV too low.", "By this method a hole also traps itself in the perfect crystal, by perhaps 0.18 eV, so no more than the rest of its depth binds it to the defect.", "These numbers aren't settled, and are only for information. Counted from the valence-band top, the runs put the level (+1/0) at 0.03 eV."]}, "run_times": {"this_property": ["Our DFT code, r²SCAN single point, 2 runs (9 atoms): 5 s (4×4×4 k-mesh) and 9 s (6×6×6 k-mesh) on 4 vCPUs (AMD EPYC).", "Our DFT code, r²SCAN single point with band energies, 2 runs (9 atoms, 4×4×4 k-mesh): 6 s (bands at 3 k-points) and 9 s (bands at 20 k-points) on 4 vCPUs (AMD EPYC).", "Our DFT code, HSE06 single point (9 atoms, 4×4×4 k-mesh): 18 s on 16 vCPUs (AMD EPYC).", "Our DFT code, r²SCAN single point with band energies (9 atoms, 5×5×5 k-mesh, bands at 4 k-points): 9 s on 4 vCPUs (AMD EPYC).", "Our DFT code, r²SCAN DFPT Γ-point phonons, permittivity and Born charges with their ground state (9 atoms, 4×4×4 k-mesh, further k-points of its own for the field's response): 18 s on 16 vCPUs (AMD EPYC).", "pydefect, finite-size charge corrections, 15 runs: 2 to 4 s each on 4 vCPUs, summing to 37 s.", "Its runs, timed or not, include those on the perfect crystal, and any on an element, but not those behind its hull of competing phases."]}}